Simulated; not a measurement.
{"material": "amorphous N₄₂W₄₁Si₁₇", "nominal_atomic_percent": {"N": 42.0, "Si": 17.0, "W": 41.0}, "how_its_cells_were_made": "The learned potential PET-MAD-S 1.6 cooled 6 melts of about 100 atoms (starting temperature 3200 to 3700 K) at 71 to 81 K/ps, with its pressure corrected to DFT's, to 45% of their starting temperature, and then to 300 K in a few ps. VASP, in r²SCAN at one k-point, without spin, then relaxed each glass's atoms and volume at 0 K. Springs keep nitrogen atoms from pairing while a cell is hot, so a real melt might lose that nitrogen as gas. So fast a quench leaves more disorder than a real glass has, and the composition may really crystallise or unmix. A quench can leave far fewer Si–N bonds than a sputtered film has.", "cell": "Number 1 of 6. One cell's values scatter about the glass's.", "atoms_in_the_cell": {"N": 42, "Si": 17, "W": 41}, "structure": {"method": "A learned potential's quench, relaxed in r²SCAN by VASP.", "cubic_cell_side_angstrom": 10.873, "positions_angstrom": {"N": [[0.94, 9.77, 1.44], [6.12, 1.91, 1.21], [6.61, 9.41, 0.82], [5.69, 10.34, 4.64], [9.5, 6.18, 0.86], [9.42, 9.46, 0.5], [8.33, 3.59, 0.92], [7.39, 3.84, 8.45], [0.54, 3.83, 5.59], [4.62, 4.46, 9.31], [7.83, 7.79, 2.5], [3.56, 9.84, 6.92], [1.37, 0.28, 7.77], [3.37, 0.36, 1.53], [8.74, 9.81, 4.15], [1.46, 2.25, 2.83], [9.87, 4.14, 9.58], [2.24, 7.69, 8.74], [5.33, 8.44, 2.99], [8.41, 0.68, 2.13], [2.07, 5.09, 2.63], [5.72, 4.69, 6.11], [1.98, 7.72, 4.9], [7.92, 0.59, 6.03], [10.42, 0.85, 5.21], [10.5, 8.12, 2.94], [10.26, 6.87, 5.22], [9.54, 9.33, 7.16], [6.65, 1.98, 4.18], [7.9, 5.72, 4.27], [2.33, 10.39, 3.97], [8.12, 1.75, 10.15], [0.27, 3.92, 0.9], [4.2, 1.71, 3.37], [10.22, 4.41, 3.14], [3.55, 3.25, 1.24], [8.8, 2.87, 4.96], [9.92, 1.97, 7.94], [5.52, 6.35, 1.32], [7.46, 6.22, 10.08], [5.83, 4.51, 3.19], [4.3, 2.23, 6.1]], "Si": [[2.93, 5.17, 4.23], [3.02, 1.93, 2.17], [6.89, 9.64, 9.92], [4.94, 7.18, 8.02], [3.57, 1.12, 9.74], [8.22, 5.14, 7.47], [0.97, 10.39, 9.25], [0.84, 3.84, 2.49], [7.86, 1.9, 1.02], [5.81, 1.33, 2.82], [2.0, 6.55, 1.56], [0.67, 7.85, 9.44], [9.13, 0.85, 9.04], [0.68, 3.97, 10.13], [8.31, 3.54, 9.99], [3.64, 8.0, 9.85], [9.62, 4.58, 1.52]], "W": [[5.95, 0.91, 6.07], [8.86, 7.88, 4.18], [5.32, 8.98, 6.07], [9.55, 6.29, 9.57], [2.82, 8.01, 6.68], [7.26, 7.61, 8.49], [8.1, 7.75, 0.51], [5.33, 3.26, 7.77], [4.83, 9.86, 8.57], [2.54, 9.93, 0.3], [3.34, 0.97, 7.32], [1.06, 5.93, 5.72], [7.05, 9.79, 2.84], [9.51, 7.48, 6.99], [9.57, 9.28, 9.39], [4.18, 10.12, 3.22], [5.22, 10.81, 0.55], [4.89, 3.12, 10.74], [4.1, 7.4, 4.27], [8.19, 2.48, 6.93], [0.86, 0.69, 3.86], [3.96, 5.56, 6.5], [4.06, 7.85, 1.47], [6.39, 6.5, 3.16], [2.72, 3.57, 8.72], [5.52, 6.0, 10.26], [1.66, 8.73, 3.16], [9.96, 10.07, 2.41], [2.43, 3.37, 6.19], [4.22, 4.96, 2.07], [7.72, 10.23, 7.54], [9.6, 4.75, 5.14], [8.67, 0.95, 4.22], [1.56, 5.81, 8.15], [4.63, 3.38, 4.44], [0.61, 1.59, 6.64], [7.1, 3.96, 4.84], [10.71, 7.85, 0.87], [6.26, 1.13, 8.96], [10.57, 4.03, 7.55], [6.76, 6.64, 6.02]]}}, "density": {"method": "The volume that VASP's r²SCAN gave after the learned potential's quench.", "known_error": "Against 31 measured amorphous metals it was 3% high on average, and its root-mean-square error in a change was 9%.", "g_per_cm3": 11.1}, "resistivity": {"method": "Calculated by the Kubo–Greenwood formula, in r²SCAN without spin, by our plane-wave PAW DFT code, at 500 eV on a shifted 3×3×3 mesh. The formula's delta function is broadened to a half-width of 0.1 eV at 1/e of its height. The conductivity is averaged over the axes. The structure is VASP's relaxed one, with no thermal motion, so the temperature enters only by the Fermi function. Spin–orbit coupling, localisation beyond the cell, and a real sample's impurities, voids and surfaces are left out.", "known_error": "Our check covered only alloys that are at least half metal, which this isn't. One paper's six films of Ta, W or Mo, with over half Si and N, came out at 0.4 to 1.1 of their measured values.", "cautions": ["Some of these results are doubtful; see the notes after them."], "at_300_k_microohm_cm": 466.0, "at_other_broadenings_microohm_cm": {"0.05 eV": 627.0, "0.2 eV": 410.0, "0.4 eV": 371.0}, "notes_on_the_results": {"cautions": ["In this cell, the program found no broadening at which the conductivity is level at 300 K.", "Halving or doubling the broadening changes it by over a fifth, so it isn't converged."]}}, "density_of_states": {"method": "Our sums over the same levels, in r²SCAN without spin, by our plane-wave PAW DFT code, each broadened by exp(−x²/s²) with s = 0.15 eV, and counting both spins.", "known_error": "It wasn't checked against measurements. A measured Sommerfeld coefficient is larger than the bare one, by the electrons' coupling to vibrations and spins.", "at_the_fermi_level_per_ev_and_atom": 0.28}, "run_times": ["r²SCAN ground state and Kubo–Greenwood sums in our DFT code (100 atoms): 122 s on 16 vCPUs (AMD EPYC)."]}